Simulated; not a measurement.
{"formula": "Ca2Ni2Rh", "space_group": "Immm", "property": "electric field gradients and quadrupole couplings", "method": {"name": "r²SCAN", "program": "our DFT code", "known_error": "In our tests on 74 crystals, 83 quadrupole couplings of various elements lay typically 10% from the measured ones, and within 25% four times in five, though small ones can be far off."}, "notes": ["The gradients are for atoms at rest. Vzz is the tensor's principal value of largest size. A coupling is the size of eQVzz/h, for the isotope's tabulated quadrupole moment Q (Stone, IAEA, INDC(NDS)-0833, 2021).", "The gradient at Ni is less sure than the known error says. In our repeats of gradients over 0.3 × 10²¹ V/m² that passed our other checks, our DFT code's and VASP's sizes differed by over a quarter at 17 of 48 sites of Ni and 12 of 44 of Ir, against 4% of all others."], "caution": "Some of these results are doubtful; see the notes after them.", "structure": {"cell": {"a": 4.298, "b": 4.857, "c": 8.779}, "sites": [["Ca", "4i", 0, 0, 0.3034], ["Ni", "4g", 0, 0.2515, 0], ["Rh", "2b", 0, 0.5, 0.5]], "relaxed_in": "r²SCAN", "starting_structure": "a calculated one from the Alexandria database"}, "values": {"sites": {"Ca": {"Vzz_1e21_V_per_m2": -2.81, "asymmetry": 0.1, "Vzz_axis": "along c", "isotope": "43Ca", "quadrupole_coupling_size_MHz": 2.77, "highest_NQR_line_MHz": 0.593}, "Ni": {"Vzz_1e21_V_per_m2": -2.8, "asymmetry": 0.76, "isotope": "61Ni", "quadrupole_coupling_size_MHz": 11.0, "highest_NQR_line_MHz": 6.0}, "Rh": {"Vzz_1e21_V_per_m2": 3.32, "asymmetry": 0.82}}}, "ground_state": {"method": "r²SCAN", "program": "our DFT code", "energy_above_hull_meV_per_atom": 29, "magnetic_order": "none"}, "notes_on_the_results": {"notes": ["At Ni and Rh, a coarser mesh of k-points may change the gradient by up to a quarter, or by 0.04 × 10²¹ V/m² where it is small.", "Where the asymmetry is near 1, Vzz's sign and axis say little."]}, "run_times": {"this_property": ["Our DFT code, r²SCAN single point with electric field gradients (5 atoms, 4,320 k-points): 18 s on 16 vCPUs (AMD EPYC).", "Our DFT code, r²SCAN single point with electric field gradients (5 atoms, 2,025 k-points): 34 s on 4 vCPUs (AMD EPYC).", "Together these used 7.1 vCPU-minutes."]}}